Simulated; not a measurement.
{"formula": "As2Se5", "space_group": "Fdd2", "property": "electronic permittivity and Born charges", "method": {"name": "HSE06 perturbation theory, with the ions held, on the structure from r²SCAN+rVV10", "program": "dft", "known_error": "In our tests of HSE06 on 19 crystals without moments, the electronic permittivity was typically 2% from the measured one, and at worst 35% too low."}, "notes": ["Those differ slightly, which adds to the error of any difference between the runs, and can by itself fail a check.", "The indices and the reflectance, at normal incidence, hold well below the gap and above the vibrations, and the polarisability is by Clausius and Mossotti's relation. A single permittivity is a mean over directions, and the single index and the reflectance follow from the mean electronic permittivity. The principal indices are listed lowest first, and the birefringence is their spread.", "Tensors have x along a and y in the plane of a and b, and a Born tensor is that of the atom at its site's listed position, with a row for each direction of the field. An element's sites are numbered in the structure's order.", "The structure's stability wasn't tested in HSE06.", "The remaining notes are on the crystal's structure and ground state.", "The gap in r²SCAN+rVV10 is typically 20 to 30% too narrow, by our tests."], "caution": "The crystal's structure or ground state is in some doubt; see the notes after the results.", "values": {"electronic_permittivity": 5.98, "refractive_index": 2.45, "principal_refractive_indices": [2.369, 2.38, 2.58], "birefringence": 0.211, "reflectance_below_the_gap": 0.176, "electronic_polarisability_Å3_per_formula_unit": 31.9, "electronic_permittivity_tensor": [[6.66, 0, 0], [0, 5.66, 0], [0, 0, 5.61]], "born_charges_e": [{"site": "As", "mean": 1.54, "tensor": [[1.65, 0.63, 0.48], [0.33, 1.75, -1.01], [0.51, -0.6, 1.22]]}, {"site": "Se1", "mean": 0.25, "tensor": [[0.79, -0.1, 0], [0.33, -0.12, 0], [0, 0, 0.08]]}, {"site": "Se2", "mean": -0.97, "tensor": [[-1.41, 0.22, -0.39], [0.7, -0.41, 0.23], [-0.32, 0.05, -1.09]]}, {"site": "Se3", "mean": -0.7, "tensor": [[-0.63, 0.07, -0.09], [0.01, -1.29, 0.3], [0.23, 0.64, -0.17]]}]}, "measured": ["Measured on As2Se5 (amorphous, glass): refractive index 2.653 (at 5000 nm)."], "structure": {"cell": {"a": 11.791, "b": 21.686, "c": 6.703}, "sites": [["As", "16b", 0.1293, 0.1135, 0], ["Se", "8a", 0, 0, 0.2806], ["Se", "16b", 0.0682, 0.1075, 0.6579], ["Se", "16b", 0.0903, 0.2555, 0.3228]], "relaxed_in": "r²SCAN+rVV10", "starting_structure": "a calculated one from the Open Quantum Materials Database"}, "ground_state": {"method": "r²SCAN+rVV10", "program": "dft", "energy_above_hull_meV_per_atom": 56, "magnetic_order": "none"}, "notes_on_the_results": {"notes": ["The field's first k-mesh was too coarse, so HSE06's response is from a finer one.", "The remaining notes are on the crystal's structure and ground state.", "Another structure of this formula, one built by analogy with a form of P₂Se₅, in space group P2_1/c, made of separate As₂Se₅ molecules, lies 9 meV per atom below the crystal."]}, "run_times": {"this_property": ["HSE06 single point (14 atoms, 12 k-points): 24 s on 16 vCPUs (AMD EPYC).", "HSE06 DFPT permittivity and Born charges with their ground state (14 atoms, 12 k-points): 14 min on 32 vCPUs (AMD EPYC).", "r²SCAN DFPT permittivity and Born charges with their ground state (14 atoms, 12 k-points): 94 s on 16 vCPUs (AMD EPYC).", "r²SCAN DFPT permittivity and Born charges with their ground state (14 atoms, 48 k-points, further k-points of its own for the field's response): 3.4 min on 4 vCPUs (Intel Xeon).", "HSE06 DFPT permittivity and Born charges with their ground state (14 atoms, 75 k-points, further k-points of its own for the field's response): 4.3 min on 32 vCPUs (AMD EPYC).", "Together these used 10 vCPU-hours."]}}